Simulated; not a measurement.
{"formula": "KY2I7", "space_group": "Cmmm", "property": "relaxed structure and formation energy", "method": {"name": "r²SCAN+rVV10", "program": "our DFT code"}, "notes": ["A learned potential took the relaxation's first steps, and DFT finished it. No distortion of lower symmetry was looked for, except any that an order of spins or orbitals brings, so the crystal may be unstable against one.", "The values with spin–orbit coupling rest on a further run, with no atom moved. All the others leave it out. In our tests on six compounds, our DFT code and VASP differed by 0.01 eV per atom on average in the coupling's effect on the formation energy.", "The hull is built from a list of measured and predicted phases of these elements, in the same method. Most of those were relaxed by a learned potential and then loosely by DFT, which in a few left the potential's cell as it was.", "In our tests the cohesive energies of 22 transition metals missed by 0.4 eV per atom on average, and a compound carries its elements' errors in proportion.", "A label such as I1 counts that element's sites, in the structure's order.", "The formation energy is relative to bcc K, hcp Y (ferromagnetic in r²SCAN+rVV10, unlike the real metal; the moments lower that metal by about 40 meV per Y atom) and solid I₂.", "Our list of phases has no other structure of this formula, so none was compared.", "The gap of a halide in r²SCAN+rVV10 is typically 25 to 35% too narrow, by our tests.", "With spin–orbit coupling a gap in r²SCAN+rVV10 is usually too narrow, so it needn't be nearer the real one than the gap without."], "structure": {"cell": {"a": 9.715, "b": 15.459, "c": 5.954}, "sites": [["K", "2a", 0, 0, 0], ["Y", "4j", 0, 0.3012, 0.5], ["I", "2c", 0.5, 0, 0.5], ["I", "4i", 0, 0.2947, 0], ["I", "8q", 0.1878, 0.1371, 0.5]], "relaxed_in": "r²SCAN+rVV10", "before_relaxation": {"source": "a guess, made by putting other elements into a known structure and scaling its cell", "space_group": "Cmmm", "cell": {"a": 9.693, "b": 15.54, "c": 6.061}, "sites": [["K", "2a", 0, 0, 0], ["Y", "4j", 0, 0.3019, 0.5], ["I", "2c", 0.5, 0, 0.5], ["I", "4i", 0, 0.2922, 0], ["I", "8q", 0.1879, 0.1377, 0.5]]}}, "values": {"formation_energy_eV_per_atom": -1.515, "energy_above_hull_meV_per_atom": 127, "cohesive_energy_eV_per_atom": 3.49, "band_gap_eV": 2.22, "gap_is_direct": false, "least_direct_gap_eV": 2.24, "density_g_per_cm3": 4.11, "volume_Å3_per_atom": 44.71, "magnetic_order": "none", "formation_energy_with_spin_orbit_eV_per_atom": -1.497, "band_gap_with_spin_orbit_eV": 2.06, "least_direct_gap_with_spin_orbit_eV": 2.2, "dimensions_of_bonding": 3, "is_polar": false, "nearest_neighbours_Å": {"Y–I": 2.98, "K–I": 4.08}, "neighbours": {"K": "10 I (8 at 4.08 and 2 at 4.56 Å)", "Y": "7 I at 2.98 to 3.18 Å [YI₇ pentagonal bipyramid]", "I1": "2 Y at 3.07 Å (180° apart)", "I2": "2 Y at 2.98 Å (176° apart) and 1 K at 4.56 Å", "I3": "2 Y at 3.12 and 3.18 Å (108° apart) and 2 K at 4.08 Å"}, "lowest_mixture_of_other_formulas": [{"formula": "YI3", "space_group": "R-3", "share_of_atoms": 0.6, "formation_energy_eV_per_atom": -1.624, "structure_is_from": "the Materials Project"}, {"formula": "K2YI5", "space_group": "Pnma", "share_of_atoms": 0.4, "formation_energy_eV_per_atom": -1.67, "structure_is_by_analogy": true}], "energy_above_that_mixture_meV_per_atom": 127}, "notes_on_the_results": {"notes": ["Through its 7 I, Y shares edges with 2 Y, and corners with 3 Y. That count leaves out K.", "No moments survive from a start with parallel spins.", "The band gap is indirect, from Γ to the zone-boundary point k = (0, 1, 0). The least direct gap lies at the zone-boundary point k = (0, 1, 0). Here k is in the reciprocal axes of the conventional cell."], "on_the_method": {"known_error": "On compounds with a large volume per atom in our tests, it missed measured formation enthalpies by 0.06 eV per atom and volumes by 1.7% on average. Its competing phases and elements may have used any of our builds. Put on one zero, their energies agreed within 0.13 meV per atom in nine of ten, but about one magnetic run in fifty ended in another state."}}, "run_times": {"relaxation_and_ground_state": ["The learned potential PET-MAD, first guess at the structure, which DFT may not use (10 atoms): 8 s on 4 vCPUs (Intel Xeon).", "Our DFT code, r²SCAN+rVV10 single point, 2 runs (10 atoms): 6 s (16 k-points) and 16 s (24 k-points, spin-polarised) on 4 vCPUs (Intel Xeon).", "Our DFT code, r²SCAN+rVV10 relaxation (10 atoms, 24 k-points, 6 steps): 37 s on 4 vCPUs (Intel Xeon).", "Our DFT code, r²SCAN+rVV10 relaxation (10 atoms, 96 k-points, 2 steps): 7 s on 16 vCPUs (Intel Xeon).", "Our DFT code, r²SCAN+rVV10 single point with band energies (10 atoms, 24 k-points, bands at 48 k-points): 9 s on 16 vCPUs (Intel Xeon).", "Our DFT code, r²SCAN+rVV10 single point with band energies (10 atoms, 24 k-points, bands at 19 k-points): 14 s on 4 vCPUs (Intel Xeon).", "Our DFT code, r²SCAN+rVV10+SOC single point with band energies, 2 runs (10 atoms, 16 k-points): 16 s (bands at 10 k-points) and 19 s (with a search for the band edges over many further k-points) on 16 vCPUs (Intel Xeon).", "Together these used 19 vCPU-minutes."]}}